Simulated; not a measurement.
{"film": "Ni2Al3", "face": "Ni₂Al₃(10-11)", "precursor": "Ni(CH2CHCH2)2", "co_reactants": ["AlH(CH3)2"], "about": "A calculated cycle of thermal atomic layer deposition (ALD), in growth on one face of the film itself, so it says nothing of nucleation on another material. Its values are calculated, and use a measurement only where they say so. The precursor and the process may never have been tried, and volatility wasn't calculated. * marks an adsorbed species, (g) a gas and (s) a solid. Formulas show which atoms are joined, and no multiple bonds.", "caveat": "In rev-vdW-DF2's tests of this slab with Cl, CO and an adatom, a finer k-mesh than the energies' moved an energy of adsorption by up to 0.01 eV (0.9%), a wider cell (where the site was the same) by 0.01 eV (0.9%), and more held layers by 0.04 eV (2.9%), where the percentages are of those energies' mean size.", "series": ["Thermal ALD on Ni₂Al₃(10-11) with AlH(CH3)2, in which the metal's precursor changes", "Thermal ALD on Ni₂Al₃(10-11) from Ni(CH2CHCH2)2, in which the co-reactant changes", "Thermal ALD from Ni(CH2CHCH2)2 and AlH(CH3)2, in which the film or its face changes"], "conditions": "Ni(CH2CHCH2)2 at 10 Pa for 2 s, then AlH(CH3)2 at 100 Pa for 10 s, each followed by 5 s in vacuum. Single AlH(CH3)2 units are in equilibrium with larger molecules, which are taken to land as such units with no barrier.", "method": {"slab": "The slab was cut from the crystal at rev-vdW-DF2's lattice (a = 4.023, c = 4.895 Å), and is 8.5 Å thick, with its lowest 56% of atoms held and Al outermost. In rev-vdW-DF2 it had the lowest surface energy of 27 endings of 9 low-index faces that aren't polar, each in its smallest cell, at chemical potentials midway between those of the film's equilibria with its two neighbouring solids.", "dft": "Plane-wave PAW DFT in our DFT code. Each adsorbed fragment and each step was calculated alone on a slab about 11 to 14 Å wide. Learned potentials proposed poses and paths, and rev-vdW-DF2 gave the structures and the adsorbates' harmonic vibrations. r²SCAN+rVV10, optB88-vdW and RPBE are single points on those. optB88-vdW is close kin to rev-vdW-DF2, so their agreement shows little. RPBE has no dispersion, and can leave a molecule unbound on those structures, which acts as a false barrier to its landing, so its kinetics means little for bulky precursors.", "network": "The steps were listed by rule: the loss of each ligand, the scissions of small fragments, chosen transfers of H and of ligands, and the ways to volatile products. A step outside that list may be faster. A metal complex or silane that any of our cycles doses is taken only in the pose in which it lands, even where a step makes it on the face. Some have a form that is lower by 0.2 to about 2 eV, so such a step can be far too slow. A larger ligand breaks down only by the one or two routes that a rough search with the learned potential PET-MAD found easiest, and takes H in one order. That choice matters: for one Ru precursor, adding other cycles' carbon fragments cut the growth 7 to 600 times, and the precursor's own deposition thousands of times. The co-reactant by itself runs on all this cycle's steps, which depend on the precursor's ligands, so its own deposit, and whether growth counts as self-limited, can differ greatly between cycles on one face.", "rates": "Harmonic transition-state theory, on the adsorbates' own modes less a saddle's lowest, with those under 50 cm⁻¹ raised to that, and ideal gases with their full entropy. There's no tunnelling, and equivalent paths count once. Diffusion and a molecule's landing in its adsorbed state are assumed to have no barrier. An atom joins or leaves a solid, with no barrier, as a bare adatom. On a flat face a lone one usually lies well above the solid, so the last ligand may leave more easily at a real step or island. A metal atom can also do so with one of the face's O, as at a kink, and in a further run with one halogen. Either can give etching, which may or may not be real. Where DFT's layers of a compound film's own elements, or of Al or Zn, gather into islands, atoms also pass straight between those and the solids, which can speed etching as well as growth, though a step's values are a lone adatom's. Other atoms first have to leave theirs.", "simulation": "Our own mean-field rate equations, with 15 sites a nm² and nothing fitted to measurements, ran from the clean face for up to 100 cycles. Residues can go on building up for thousands, so even a growth that isn't marked as still changing may later fall, or stop. By-products never return, one with a metal, Si or B but no C or H leaves no faster than its vapour pressure in that functional allows (where it isn't also a reactant, and the calculated solids and 100 Pa of O2 can make it up; RPBE's is often many powers of ten above the others', and can give false etching), and the face keeps its structure. In a cycle, residues stay on top and block the face, and a solid that their chemical potentials favour is only noted. The precursor was also run by itself, on the steps that all its cycles on this face share, and once more with its metal's carbides, nitrides, oxides and phosphides free to grow and one atomic layer of the film within reach. Any carbon of its own can also become graphite, with no barrier, in a third such run, and in no other. In those three its own O, and its N except on a nitride, are crowded as its other fragments are. No other solid has a surface of its own, so the model can miss the growth of an oxide that ends a real window. The cycles ended sooner only where they repeated exactly, or were very slow to integrate. Any others are marked as still changing if their deposit varied by over 5% plus 0.005 atoms a nm² in the last 30, unless they swing. A swing's mean can depend on the time steps. The metal and each calculated compound of the film's two elements can grow, with no barrier to nucleation or to mixing, though a bare metal atom reaches a compound only through its pure solid, and one atomic layer of the earlier film can react in each cycle, or in the whole of a reactant's run by itself. Many windows rest on that depth. Bare foreign adatoms that are under 1e-20 a site name no solid, unless the face also holds islands of them, or bare carbon chains.", "crowding": "A fragment's binding weakens as in DFT's layers of it, or of one with the same two or more atoms other than H, and steeply beyond the densest, which a small cell can make too sharp for a large ligand. Any other, and NH3, is raised by the layer's spreading pressure times its van der Waals footprint, and if it's volatile by at most its binding. Any attraction in DFT's layers is left out, unless single atoms gather into islands. A gas with a calculated vapour pressure counts as volatile above 1e-4 Pa, a sharp switch that can itself start or stop the growth. Only this cycle's own layers lend their curves, so another cycle on this face may crowd the same fragment differently. A molecule that may lie on top of the layer takes almost no room, so one that evaporates slowly can pile up past a layer. A metal complex's saddle is raised as its reactants are, and any other by the mean of its two sides. There are no hydrogen bonds between unlike species, so NH3 and H2O are hindered too much. In 5678 of our rev-vdW-DF2 calculations of a fragment or a saddle in a layer of another, made after this rule was chosen, the mean rise was 0.52 eV, and 0.80 eV by this rule, whose mean error was 0.50 eV (77% of the rises' mean size). 40% of those layers were of O, CO, Cl or F, and 75% on pure metals. A full layer can jam, since a step's products need their whole size in it, which can give a false lack of growth. Growth can be very sensitive to those sizes: making one residue 7% smaller cut one cycle's a hundredfold, and giving fragments that differ only in H their own sizes, in place of one, moved some onsets by over 200 K, in several functionals alike. The model also assumes that H crowds only H, that bare metal atoms crowd only each other, that a co-reactant's own O, N, halogen, Si, B, Al or Zn species crowd only each other (but for O beside a halide or oxide precursor), and that all the rest crowd each other. In DFT's layers those groups do crowd each other. The assumption stands in for a real layer's defects and for reactions on top of it, so the groups' amounts can add up to more than a real face holds. One further run has a single group. Where a layer was calculated in two cells, and its lone fragment binds more strongly in the wider one than in the narrower, that gain is left out, as is any smaller repulsion."}, "checks_against_measurements": ["This model missed our pass mark against published processes (70% of each outcome right, and temperatures within 50 K, better than guessing their median and 75% in order). So did an earlier version, whose cases guided its changes. It ran at its own doses, on flat faces, and is fitted to no case, but wasn't built blind to any. Growth counted, self-limited or not, at any temperature that the paper tried, unless one foreign solid stayed favoured. The figures are rev-vdW-DF2's. Its new cases are too few for a pass. Of 6 processes that grew the metal, it grew it in 3, but all of those are just old cases with one more dose. In 6 that grew an oxide or a nitride, it grew no metal, but nothing else either. For 7 precursors, its temperatures of decomposition were a mean 219 K from the published ones (42% of the absolute temperature; +162 K with its sign), or 120 K (23%; +40 K) if their carbon can become graphite, against 85 K for guessing their median. Many of the published ones are only upper bounds, and one is disputed. On the old cases, which are no test of the changes, it grew the metal in 19 of the 24 that did (RPBE in 4, and rev-vdW-DF2 in 2 if every adsorbate crowds every other), and wrongly in 3 of the 11 that didn't. It was off by 78 K (16%; +58 K) in 18 lowest reported temperatures of growth, against 47 K for guessing, and by 267 K (50%; +255 K) in 8 of decomposition, or 126 K (24%; +37 K) with graphite, against 86 K. Temperatures outside 50 to 650 °C count as those ends, and without graphite 9 of the 15 precursors didn't decompose below 650 °C. Most of the processes that grew the metal burn the ligands of Ru, Rh or Ir, and none confirms the model's growth from a chloride, or of a silicide or an aluminide.", "The model also missed our pass mark on published processes for Co, Cu, Ni, Pt, W and four nitrides, with no silicide or aluminide among them. They were listed beforehand, but the model was then changed after runs on closely related cycles, and a few weren't calculated. In rev-vdW-DF2 it grew the metal in 13 of 15 that did (7 if every adsorbate crowds every other, and 4 in RPBE), though two of those were only a Cu precursor's own decomposition. The count stayed at 13 until more of nitrogen's steps were added, which made it 14, but that came after these results had been seen, so the gain is no test. It grew the metal in just 2 of 12 more that had been set aside as poorer tests. It grew a conducting nitride in 2 of 10 that did, and only from 450 °C. Of 28 that gave an oxide, another nitride or nothing, it wrongly grew the conductor in 11 (4 with that crowding), and nothing in 14. With O₂ or O₃ as the only co-reactant, all 12 processes of Co, Cu, Ni and W really gave oxides, but it gave the metal in 7. It was off by a mean 122 K (23% of the absolute temperature; +89 K with its sign) in 11 lowest reported temperatures of growth, most of all on the nitrides, against 79 K for guessing their median. In 11 temperatures of decomposition, many only bounds and none on Cu or Ni, it was off by 264 K (51%; +264 K), or 135 K (26%; +84 K) with graphite, against 66 K. Those figures count as 650 °C the 2 that didn't grow below that, and the 7 that didn't decompose (1 with graphite).", "Against the tabulated enthalpies of 26 whole reactions of 12 precursors (halides, carbonyls and RuO₄), for each molecule of precursor, the mean absolute error was 1.57 eV (47% of the mean size) in rev-vdW-DF2, 1.59 (47%) in r²SCAN+rVV10, 1.94 (57%) in optB88-vdW and 1.76 (52%) in RPBE. Every one was too far uphill in every method, so the methods' spread doesn't show this error. VASP repeated three of them in all but RPBE, and was a further 0.05 to 0.36 eV uphill (2% to 13% of the error). In rev-vdW-DF2, 93 differences between them of over 0.3 eV (5.1 on average) were 15% off, and 95% had the right sign. So rev-vdW-DF2 missed our pass mark (0.5 eV and 15%). For 3 that burn two precursors' ligands, the mean absolute error was 5.53 eV (8.9% of the mean size) in rev-vdW-DF2, 4.46 (7.1%) in r²SCAN+rVV10, 5.67 (9.1%) in optB88-vdW and 4.88 (7.8%) in RPBE. So rev-vdW-DF2 missed our pass mark (the same).", "Against 15 barriers of small molecules on Ru, Rh, Ir and NiAl, derived from measurements (three are those of functionals that match molecular beams, one of them RPBE), the mean absolute error was 0.41 eV (46% of the mean size) in rev-vdW-DF2, 0.50 (55%) in r²SCAN+rVV10, 0.35 (39%) in optB88-vdW and 0.16 (18%) in RPBE. On average rev-vdW-DF2 put the 7 from the gas 0.56 eV (77%) too low, the 5 splittings on the surface 0.29 eV (31%) too low and the 3 recombinations 0.28 eV (22%) too high. In rev-vdW-DF2, 29 differences between them of over 0.2 eV (0.87 on average) were 58% off, and 86% had the right sign. So rev-vdW-DF2 missed our pass mark (0.2 eV and 25%, with differences under 50% off and 85% right in sign). RPBE met it. Trends between faces are barely tested. No measured case had a halogen, a precursor or a large ligand, or was on Mo or a silicide.", "Against 9 binding energies of H, O and small molecules on Ru, Rh and Ir, derived from measurements, the mean absolute error was 0.33 eV (29% of the mean size) in rev-vdW-DF2, 0.49 (43%) in r²SCAN+rVV10, 0.33 (29%) in optB88-vdW and 0.29 (25%) in RPBE. In rev-vdW-DF2, all of them were too strong. RPBE's error is mostly that of NH₃ and two alkanes, which it binds too weakly or not at all. In rev-vdW-DF2, 7 differences between them of over 0.2 eV (0.61 on average) were 25% off, and 100% had the right sign. So rev-vdW-DF2 missed our pass mark (0.2 eV and 25%, with differences under 50% off and 85% right in sign). Trends between faces are barely tested. No measured case had a halogen, a precursor or a large ligand, or was on Mo or a compound."], "this_network": {"fragments": 44, "steps": {"with a saddle": 66}, "layers": 10}, "how_steps_are_given": "Each functional's list is the reaction energy and the barrier (electronic, in eV), and log10 of the rate constant per second at 200, 300 and 400 °C. All are for the bare face, and count from reactants that lie apart, so crowding changes them. A rate is the constant times each reactant's coverage, and a landing's is for one site at its dose's pressure. The bonds and the prefactor are rev-vdW-DF2's, and the prefactor goes with the electronic barrier at 300 °C. The lists of fastest steps rank only scissions, chosen transfers and desorption, and not additions or most other reverse steps, which may be faster.", "cycle": {"simulation": "rev-vdW-DF2's at 50 °C", "outcome": "growth, off the film's composition, with solid Al4C3 favoured; the co-reactant by itself, from the clean face, goes on depositing its own metal", "its last cycle's balance for each Ni atom, to two figures, without traces but with side reactions, which an endless supply of gas can make huge": "Ni(CH2CHCH2)2(g) + 1.2 [AlH(CH3)2]2(g) + 11 AlH(CH3)2(g) → NiAl3(s) + 0.68 Al(s) + 2 Al(CH2CHCH2)(CH3)2(g) + 7.4 Al(CH3)3(g) + 6.5 H2(g)", "route": "One closed route along that cycle's net flows, for one unit of NiAl3. Others run beside it, so its net reaction needn't be the balance.", "net": {"reaction": "Ni(CH2CHCH2)2(g) + 11 AlH(CH3)2(g) → NiAl3(s) + 2 Al(CH2CHCH2)(CH3)2(g) + 6 Al(CH3)3(g) + 11/2 H2(g)", "electronic energy, and free energy at 200, 300 and 400 °C with each gas at 1 bar, in eV": {"rev-vdW-DF2": [-7.41, -6.87, -6.82, -6.77], "r²SCAN+rVV10": [-8.07, -7.53, -7.48, -7.43], "optB88-vdW": [-6.98, -6.45, -6.4, -6.35], "RPBE": [-6.62, -6.08, -6.04, -5.99]}, "agreement": "The functionals agree on the sign at 300 °C, where they differ by up to 1.44 eV, or 22% of its mean size.", "by_other_methods": {"about": "Enthalpy at 298 K, partly from measurement. The gases and the solid's free atoms are in each method, in Gaussians, with rev-vdW-DF2's vibrations. The atoms condense by their elements' measured enthalpies of sublimation (CRC Handbook, 2000), and a compound forms from its elements in rev-vdW-DF2. It has no spin–orbit coupling, whose lowering of a heavy atom would put deposition further downhill. No rate or simulation uses it. Against the tabulated enthalpies of 12 reductions of gaseous halides and oxides by H₂, the mean absolute error was 0.46 eV (20% of the mean size) in ωB97M-V, 0.55 (23%) in ωB97M(2) and 0.35 (15%) in CCSD(T). So ωB97M-V missed our pass mark (0.5 eV and 15%). On the 26 reactions by which the slabs' methods were checked, the mean absolute error was 0.72 eV (21% of the mean size) in ωB97M-V, 0.85 (25%) in ωB97M(2) and 0.32 (9.4%) in CCSD(T). On the 3 that burn ligands, the mean absolute error was 1.68 eV (2.7% of the mean size) in ωB97M-V, 1.68 (2.7%) in ωB97M(2) and 0.32 (2.1%) in CCSD(T) (on the 1 that gave a value). No scored case had Rh or Ir. The double hybrid ωB97M(2) can break down on Ni and Co complexes: it gives 4.0 eV for Ni(CO)4 → Ni + 4 CO, over twice CCSD(T)'s 1.9. No scored case had Co.", "enthalpy_at_25_°C_eV": {"CCSD(T)": -6.95, "ωB97M-V": -7.64, "ωB97M(2)": -5.81}}}, "doses": [{"dose": "Ni(CH2CHCH2)2", "sum": "Ni(CH2CHCH2)2(g) + 3 Al* → NiAl3(s) + 2 CH2CHCH2*", "steps": [{"step": "Ni(CH2CHCH2)2(g) → Ni(CH2CHCH2)2*", "rev-vdW-DF2": [-3.34, 0.0, 3.8, 3.8, 3.8], "r²SCAN+rVV10": [-3.45, 0.0, 3.8, 3.8, 3.8], "optB88-vdW": [-3.48, 0.0, 3.8, 3.8, 3.8], "RPBE": [-2.15, 0.0, 3.8, 3.8, 3.8]}, {"step": "Ni(CH2CHCH2)2* → Ni(CH2CHCH2)* + CH2CHCH2*", "rev-vdW-DF2": [-0.89, 0.23, 10.1, 10.5, 10.8], "r²SCAN+rVV10": [-0.94, 0.25, 9.9, 10.4, 10.7], "optB88-vdW": [-0.88, 0.21, 10.3, 10.7, 11.0], "RPBE": [-0.97, 0.18, 10.6, 11.0, 11.2], "bonds_at_the_saddle": "Ni–C 2.78 Å", "log10_prefactor": 12.6}, {"step": "Ni(CH2CHCH2)* → Ni* + CH2CHCH2*", "rev-vdW-DF2": [0.06, 0.85, 3.9, 5.4, 6.5], "r²SCAN+rVV10": [0.36, 1.11, 1.1, 3.1, 4.6], "optB88-vdW": [-0.05, 0.74, 5.0, 6.4, 7.3], "RPBE": [0.15, 0.87, 3.6, 5.2, 6.4], "bonds_at_the_saddle": "Ni–C 3.35 Å", "log10_prefactor": 12.9}, {"step": "Ni* → Ni(s)", "reaction_energy_eV": {"rev-vdW-DF2": 0.06, "r²SCAN+rVV10": -0.2, "optB88-vdW": 0.13, "RPBE": 0.2}}, {"step": "1/3 Ni(s) + Al* → 1/3 NiAl3(s)", "times": "3", "reaction_energy_eV": {"rev-vdW-DF2": -0.47, "r²SCAN+rVV10": -0.54, "optB88-vdW": -0.41, "RPBE": -0.43}}]}, {"dose": "AlH(CH3)2", "sum": "11 AlH(CH3)2(g) + 2 CH2CHCH2* → 2 Al(CH2CHCH2)(CH3)2(g) + 6 Al(CH3)3(g) + 3 Al* + 11/2 H2(g)", "steps": [{"step": "AlH(CH3)2(g) → AlH(CH3)2*", "times": "11", "rev-vdW-DF2": [-1.83, 0.0, 3.7, 4.8, 4.9], "r²SCAN+rVV10": [-1.94, 0.0, 2.7, 4.1, 4.8], "optB88-vdW": [-1.9, 0.0, 3.6, 4.7, 4.9], "RPBE": [-1.33, 0.0, 4.6, 5.0, 4.9]}, {"step": "AlH(CH3)2* → AlH(CH3)* + CH3*", "times": "11", "rev-vdW-DF2": [-0.46, 0.18, 10.0, 10.4, 10.6], "r²SCAN+rVV10": [-0.53, 0.09, 11.1, 11.2, 11.3], "optB88-vdW": [-0.41, 0.27, 9.1, 9.6, 10.0], "RPBE": [-0.5, 0.31, 8.7, 9.2, 9.6], "bonds_at_the_saddle": "Al–C 2.40 Å", "log10_prefactor": 12.0}, {"step": "AlH(CH3)* → Al(CH3)* + H*", "times": "11", "rev-vdW-DF2": [-0.14, 0.25, 10.6, 11.1, 11.4], "r²SCAN+rVV10": [-0.17, 0.27, 10.4, 10.9, 11.2], "optB88-vdW": [-0.17, 0.23, 10.8, 11.2, 11.5], "RPBE": [-0.13, 0.27, 10.4, 10.9, 11.2], "bonds_at_the_saddle": "Al–H 3.01 Å", "log10_prefactor": 13.3}, {"step": "Al(CH3)* → Al* + CH3*", "times": "3", "rev-vdW-DF2": [-0.22, 0.72, 4.6, 5.9, 6.8], "r²SCAN+rVV10": [-0.18, 0.81, 3.6, 5.1, 6.1], "optB88-vdW": [-0.22, 0.76, 4.2, 5.5, 6.5], "RPBE": [-0.11, 0.93, 2.4, 4.0, 5.2], "bonds_at_the_saddle": "Al–C 2.46 Å", "log10_prefactor": 12.2}, {"step": "Al(CH3)* + CH3* → Al(CH3)2*", "times": "8", "rev-vdW-DF2": [0.64, 0.66, 5.2, 6.4, 7.3], "r²SCAN+rVV10": [0.61, 0.66, 5.1, 6.4, 7.2], "optB88-vdW": [0.7, 0.7, 4.7, 6.0, 6.9], "RPBE": [0.75, 0.76, 4.1, 5.5, 6.5], "bonds_at_the_saddle": "Al–C 2.41 Å", "log10_prefactor": 12.2}, {"step": "Al(CH3)2* + CH2CHCH2* → Al(CH2CHCH2)(CH3)2*", "times": "2", "rev-vdW-DF2": [0.34, 0.48, 8.5, 9.4, 10.0], "r²SCAN+rVV10": [0.33, 0.62, 6.9, 8.1, 8.9], "optB88-vdW": [0.32, 0.44, 8.9, 9.7, 10.3], "RPBE": [0.48, 0.55, 7.7, 8.7, 9.5], "bonds_at_the_saddle": "Al–C 2.98 Å", "log10_prefactor": 13.6}, {"step": "Al(CH2CHCH2)(CH3)2* → Al(CH2CHCH2)(CH3)2(g)", "times": "2", "rev-vdW-DF2": [2.23, 2.23, -4.7, -0.6, 2.3], "r²SCAN+rVV10": [2.38, 2.38, -6.3, -1.9, 1.2], "optB88-vdW": [2.28, 2.28, -5.2, -1.0, 1.9], "RPBE": [1.09, 1.09, 7.4, 9.4, 10.8], "log10_prefactor": 19.0}, {"step": "Al(CH3)2* + CH3* → Al(CH3)3*", "times": "6", "rev-vdW-DF2": [0.58, 0.58, 6.3, 7.4, 8.2], "r²SCAN+rVV10": [0.64, 0.66, 5.4, 6.6, 7.5], "optB88-vdW": [0.58, 0.58, 6.4, 7.5, 8.2], "RPBE": [0.65, 0.65, 5.6, 6.8, 7.6], "bonds_at_the_saddle": "Al–C 2.43 Å", "log10_prefactor": 12.5}, {"step": "Al(CH3)3* → Al(CH3)3(g)", "times": "6", "rev-vdW-DF2": [1.17, 1.17, 5.8, 7.8, 9.2], "r²SCAN+rVV10": [1.32, 1.32, 4.2, 6.5, 8.1], "optB88-vdW": [1.18, 1.18, 5.7, 7.8, 9.2], "RPBE": [0.38, 0.38, 13.0, 13.1, 13.1], "log10_prefactor": 18.1}, {"step": "2 H* → H2*", "times": "11/2", "rev-vdW-DF2": [0.8, 1.05, 2.4, 4.2, 5.6], "r²SCAN+rVV10": [0.92, 1.19, 0.9, 3.0, 4.5], "optB88-vdW": [0.87, 1.13, 1.5, 3.5, 5.0], "RPBE": [0.73, 1.05, 2.3, 4.2, 5.6], "bonds_at_the_saddle": "H–H 0.92 Å", "log10_prefactor": 13.4}, {"step": "H2* → H2(g)", "times": "11/2", "rev-vdW-DF2": [0.05, 0.05, 11.5, 11.4, 11.3], "r²SCAN+rVV10": [0.05, 0.05, 11.5, 11.4, 11.3], "optB88-vdW": [0.06, 0.06, 11.3, 11.3, 11.2], "RPBE": [-0.01, 0.0, 12.1, 11.9, 11.8], "log10_prefactor": 11.8}]}]}, "competing_reactions": {"fastest_steps_of_each_reactant_and_ligand": {"Ni(CH2CHCH2)2*": [{"step": "Ni(CH2CHCH2)2* → Ni(CH2CHCH2)* + CH2CHCH2*", "values": "as above"}, {"step": "Ni(CH2CHCH2)2* → Ni(CH2CHCH2)(CH2CHCH)* + H*", "rev-vdW-DF2": [-0.69, 0.81, 5.9, 7.1, 7.9], "r²SCAN+rVV10": [-0.81, 0.82, 5.7, 7.0, 7.8], "optB88-vdW": [-0.68, 0.82, 5.7, 6.9, 7.8], "RPBE": [-0.67, 0.93, 4.5, 6.0, 7.0], "bonds_at_the_saddle": "C–H 1.60 Å", "log10_prefactor": 14.2}, {"step": "Ni(CH2CHCH2)2* + H* → Ni(CH2CHCH2)* + CH3CHCH2*", "rev-vdW-DF2": [-0.81, 1.33, -1.1, 1.3, 3.0], "r²SCAN+rVV10": [-0.86, 1.35, -1.3, 1.1, 2.9], "optB88-vdW": [-0.74, 1.42, -2.1, 0.5, 2.4], "RPBE": [-1.0, 1.34, -1.3, 1.2, 2.9], "bonds_at_the_saddle": "Ni–C 2.51 Å, C–H 1.50 Å", "log10_prefactor": 13.0}, {"step": "Ni(CH2CHCH2)2* → Ni(CH2CHCH2)2(g)", "rev-vdW-DF2": [3.34, 3.34, -18.1, -12.0, -7.8], "r²SCAN+rVV10": [3.45, 3.45, -19.3, -13.0, -8.7], "optB88-vdW": [3.48, 3.48, -19.7, -13.3, -8.9], "RPBE": [2.15, 2.15, -5.4, -1.6, 1.1], "log10_prefactor": 17.3}], "AlH(CH3)2*": [{"step": "AlH(CH3)2* → AlH(CH3)* + CH3*", "values": "as above"}, {"step": "AlH(CH3)2* → Al(CH3)2* + H*", "rev-vdW-DF2": [0.05, 0.56, 6.3, 7.3, 8.0], "r²SCAN+rVV10": [-0.09, 0.51, 6.9, 7.8, 8.4], "optB88-vdW": [0.12, 0.64, 5.6, 6.7, 7.5], "RPBE": [0.13, 0.67, 5.1, 6.4, 7.2], "bonds_at_the_saddle": "Al–H 2.76 Å", "log10_prefactor": 12.3}, {"step": "AlH(CH3)2* → AlH(CH3)2(g)", "rev-vdW-DF2": [1.83, 1.83, -1.6, 1.6, 3.8], "r²SCAN+rVV10": [1.94, 1.94, -2.9, 0.6, 3.0], "optB88-vdW": [1.9, 1.9, -2.4, 1.0, 3.3], "RPBE": [1.33, 1.33, 3.7, 5.9, 7.5], "log10_prefactor": 17.6}], "CH2CHCH2*": [{"step": "CH2CHCH2* → CH2CHCH* + H*", "rev-vdW-DF2": [0.15, 1.32, 1.0, 3.2, 4.8], "r²SCAN+rVV10": [0.07, 1.4, 0.2, 2.6, 4.2], "optB88-vdW": [0.13, 1.33, 1.0, 3.2, 4.8], "RPBE": [0.14, 1.32, 1.0, 3.2, 4.8], "bonds_at_the_saddle": "C–H 1.60 Å", "log10_prefactor": 14.8}], "CH3*": [{"step": "CH3* → CH2* + H*", "rev-vdW-DF2": [-0.02, 1.44, -1.7, 0.7, 2.4], "r²SCAN+rVV10": [0.0, 1.56, -2.9, -0.3, 1.5], "optB88-vdW": [-0.07, 1.49, -2.2, 0.3, 2.1], "RPBE": [0.02, 1.5, -2.4, 0.2, 1.9], "bonds_at_the_saddle": "C–H 1.63 Å", "log10_prefactor": 13.4}, {"step": "CH3* → CH3(g)", "rev-vdW-DF2": [2.63, 2.63, -11.2, -6.5, -3.3], "r²SCAN+rVV10": [2.53, 2.53, -10.2, -5.7, -2.6], "optB88-vdW": [2.64, 2.64, -11.3, -6.7, -3.4], "RPBE": [2.27, 2.27, -7.3, -3.3, -0.6], "log10_prefactor": 16.6}]}, "the_precursor_alone": {"about": "One dose and purge of the precursor on the clean face at 400 °C, in rev-vdW-DF2's simulation.", "gases_given_off_less_taken_up_per_nm2": {"H2(g)": 5.6, "Ni(CH2CHCH2)2(g)": -3.0, "C2H2(g)": 0.81, "CH3CHCH2(g)": 0.37}, "left_on_each_nm2": {"CHCHCH*": 4.2, "C*": 0.72, "CH2CCH*": 0.41, "Ni*": 0.34, "Al(CH2CHCH2)*": 0.32, "CH*": 0.084}, "one_of_its_routes": "Ni2Al3(s) + Ni(CH2CHCH2)2(g) → 3 NiAl(s) + 2 CHCHCH* + 2 H2(g)", "steps": [{"step": "Ni(CH2CHCH2)2(g) → Ni(CH2CHCH2)2*", "values": "as above"}, {"step": "Ni(CH2CHCH2)2* → Ni(CH2CHCH2)* + CH2CHCH2*", "values": "as above"}, {"step": "Ni(CH2CHCH2)* → Ni(CH2CHCH)* + H*", "rev-vdW-DF2": [0.05, 1.01, 3.4, 5.0, 6.1], "r²SCAN+rVV10": [0.13, 1.09, 2.7, 4.3, 5.6], "optB88-vdW": [-0.06, 1.03, 3.3, 4.9, 6.0], "RPBE": [0.15, 1.17, 1.7, 3.6, 4.9], "bonds_at_the_saddle": "C–H 1.66 Å", "log10_prefactor": 13.9}, {"step": "Ni(CH2CHCH)* → Ni* + CH2CHCH*", "rev-vdW-DF2": [0.16, 0.52, 7.4, 8.4, 9.0], "r²SCAN+rVV10": [0.29, 0.6, 6.5, 7.6, 8.4], "optB88-vdW": [0.13, 0.51, 7.5, 8.4, 9.1], "RPBE": [0.14, 0.53, 7.2, 8.2, 8.9], "bonds_at_the_saddle": "Ni–C 2.54 Å", "log10_prefactor": 12.9}, {"step": "CH2CHCH2* → CH2CHCH* + H*", "values": "as above"}, {"step": "CH2CHCH* → CHCHCH* + H*", "times": "2", "rev-vdW-DF2": [-0.25, 1.1, 3.0, 4.8, 6.1], "r²SCAN+rVV10": [-0.31, 1.26, 1.3, 3.4, 4.9], "optB88-vdW": [-0.31, 1.07, 3.4, 5.1, 6.3], "RPBE": [-0.08, 1.21, 1.9, 3.9, 5.3], "bonds_at_the_saddle": "C–H 1.71 Å", "log10_prefactor": 14.5}, {"step": "2 H* → H2*", "times": "2", "values": "as above"}, {"step": "H2* → H2(g)", "times": "2", "values": "as above"}, {"step": "Ni* → Ni(s)", "values": "as above"}, {"step": "Ni2Al3(s) → 2 NiAl(s) + Al*", "reaction_energy_eV": {"rev-vdW-DF2": 0.41, "r²SCAN+rVV10": 0.47, "optB88-vdW": 0.44, "RPBE": 0.33}}, {"step": "1/3 Ni(s) + Al* → 1/3 NiAl3(s)", "times": "3", "values": "as above"}, {"step": "1/2 NiAl3(s) → 1/2 NiAl(s) + Al*", "times": "2", "reaction_energy_eV": {"rev-vdW-DF2": 0.09, "r²SCAN+rVV10": 0.14, "optB88-vdW": 0.04, "RPBE": 0.05}}]}, "by_thermodynamics": {"about": "Each reactant's most favourable overall reaction by itself or with the film, whatever its rate, among the calculated solids and this network's gases, by rev-vdW-DF2's free energy at 300 °C.", "Ni(CH2CHCH2)2": {"reaction": "Ni2Al3(s) + Ni(CH2CHCH2)2(g) → 3 NiAl(s) + 7/2 C(s) + 5/2 CH4(g)", "electronic energy, and free energy at 200, 300 and 400 °C with each gas at 1 bar, in eV": {"rev-vdW-DF2": [-4.69, -5.51, -5.67, -5.83], "r²SCAN+rVV10": [-4.87, -5.7, -5.86, -6.01], "optB88-vdW": [-4.6, -5.43, -5.59, -5.74], "RPBE": [-4.11, -4.94, -5.1, -5.25]}, "agreement": "The functionals agree on the sign at 300 °C, where they differ by up to 0.76 eV, or 14% of its mean size."}, "AlH(CH3)2": {"reaction": "AlH(CH3)2(g) → 1/4 Al4C3(s) + H2(g) + 5/4 CH4(g)", "electronic energy, and free energy at 200, 300 and 400 °C with each gas at 1 bar, in eV": {"rev-vdW-DF2": [-1.36, -1.75, -1.82, -1.89], "r²SCAN+rVV10": [-1.48, -1.88, -1.94, -2.01], "optB88-vdW": [-1.33, -1.72, -1.79, -1.85], "RPBE": [-0.99, -1.39, -1.45, -1.52]}, "agreement": "The functionals agree on the sign at 300 °C, where they differ by up to 0.49 eV, or 28% of its mean size."}}, "decomposition_in_the_gas": {"method": "Single points in Gaussian bases in our DFT code, on PBE0-D3(BJ) structures, for the single steps that a search with the learned potential OrbMol-v2 found likeliest. Saddles have transition-state theory's rates, and bonds that break without one a ceiling, from rejoining at every collision. The rates are for 10 Pa of the vapour in 100 Pa of N2, and are forward ones alone, so less is lost where the products rejoin. Surfaces, chains and routes of several steps aren't counted, and can be far faster. Against 5 measured rates of silanes' and aluminium alkyls' eliminations at high pressure, the rates were off by a mean factor of 18.1 in ωB97M-V, 19.8 in PBE0-D3(BJ) and 86.0 in r²SCAN-D4. As free-energy barriers, in ωB97M-V, 8 differences between them of over 0.2 eV (0.68 on average) were 29% off, and 100% had the right sign. So ωB97M-V missed our pass mark (tenfold, with differences under 50% off and 85% right in sign). No transition metal's rate was checked, nor the slowing at low pressure. These rates aren't in the simulation.", "Ni(CH2CHCH2)2": {"fastest_at_400_°C": "Ni(CH2CHCH2)2 → Ni + CH2CHCH2CH2CHCH2", "doubts": ["Some of these results are doubtful; see the notes after them."], "log10 of a ceiling on the calculated channels' forward rate per second at 200, 300 and 400 °C": {"ωB97M-V": [-9.1, -4.5, -1.2], "PBE0-D3(BJ)": [-11.0, -6.0, -2.5], "r²SCAN-D4": [-18.6, -11.8, -7.0], "ωB97M(2)": [-25.7, -17.7, -12.1], "CCSD(T)": [-18.4, -12.1, -7.7]}, "notes_on_the_results": {"doubts": ["The fastest channel, Ni(CH2CHCH2)2 → Ni + CH2CHCH2CH2CHCH2, needs a change of spin, so its real rate may be lower by many powers of ten.", "ωB97M-V's energy of Ni(CH2CHCH2)2 → Ni + CH2CHCH2CH2CHCH2 is 84 kJ/mol below CCSD(T)'s 334 (both electronic), so the main value is unsure.", "The energy of Ni(CH2CHCH2)2 → Ni + CH2CHCH2CH2CHCH2 by ωB97M(2) lies 66 kJ/mol outside the other functionals' 250 to 357 (all electronic). Either side may be wrong."]}}, "AlH(CH3)2": {"fastest_at_400_°C": "AlH(CH3)2 → AlH(CH3) + CH3", "log10 of a ceiling on the calculated channels' forward rate per second at 200, 300 and 400 °C": {"ωB97M-V": [-20.9, -14.0, -9.5], "PBE0-D3(BJ)": [-19.9, -12.5, -7.8], "r²SCAN-D4": [-18.8, -11.5, -6.9], "ωB97M(2)": [-21.1, -13.9, -9.3], "CCSD(T)": [-20.2, -13.2, -8.7]}, "notes_on_the_results": {"doubts": ["The splitting of Al2H2(CH3)4 or Al3H3(CH3)6 isn't counted as decomposition. In ωB97M-V, under 0.1% of the formula units in 10 Pa are single AlH(CH3)2 at 100 °C, and 99.9% at 400 °C. The total lacks their reactions with each other, and the oligomers' own channels."]}}}}, "simulated_growth": {"about": "Simulated every 25 °C. Growth is the metal's atoms a nm² in the last cycle, and counts from 0.15. It's unlimited, as in chemical vapour deposition, if it's over 30 or if a dose of the precursor by itself still deposits over a quarter as much after 200 to 1,900 s of it, on the shared steps, which lack any traps or routes that this cycle's add. That deposit may then still be changing, by tenfold or more. What one reactant deposits otherwise is named at about that share, and etching is a net loss of the metal. Such rates assume an endless supply of gas. Self-limited growth needn't be saturated, since the cycle may clear the residues that stop a reactant by itself. A window is where growth is self-limited, the metal's share of the deposit is within 9 at.% of the film's, the precursor doesn't go on depositing with its residues, and no foreign solid is named. One is named only if it's favoured at the end of every dose (in unlimited growth, of the precursor's), among the elements and the incomplete set of compounds, nearly all binary, that were calculated. The face also has to hold over one atom a nm² of each of its foreign elements, even if only in whole ligands, so a solid may be favoured within a window too. Of several, the one that gains most for each of its atoms is named, though another may be more stable. All four functionals put every checked deposition from a halide, a carbonyl or RuO4 too far uphill, by about half of its enthalpy's mean size, so a lack of growth, or etching, may be false even where they agree.", "doubt": "Any metal from the precursor by itself grows at this compound face's rates, though it would soon cover the face, so such growth may be false. As the precursor lands, a ligand already lets go of much of its hold on the metal, so its binding includes that, and its first barriers aren't those of the whole molecule. Whether a search finds such a form is partly chance, and can make similar precursors' binding differ by over 2 eV. The precursor's carbon has no sink in the model's main runs, so any that stays shuts the face, and limits the growth by assumption. A lack of deposition by the precursor alone, or a window's upper end, is therefore no sign that it's stable. In the other limit, if its carbon can also become graphite with no barrier, which may be too easy, the precursor alone first goes on depositing at 375 °C in rev-vdW-DF2. Only bare C atoms and chains become graphite, so any other fragments can jam the face, and delay that by over 100 K. In rev-vdW-DF2 at 75 °C a dose converts or removes nearly all of the main solid in the one layer within reach, so with a deeper reach it might go on.", "rev-vdW-DF2": {"outcomes": {"50 °C": "growth, off the film's composition, with solid Al4C3 favoured; the co-reactant by itself, from the clean face, goes on depositing its own metal", "75 °C": "growth, off the film's composition, with solid Al4C3 favoured; a dose converts or removes nearly all of the main solid within reach, so the amounts may depend on that assumed depth; the co-reactant by itself, from the clean face, goes on depositing its own metal", "100 °C": "the cycles deposit an excess of the co-reactant's metal, off the film's composition, with solid C favoured; the co-reactant by itself, from the clean face, goes on depositing its own metal", "125 °C": "growth, off the film's composition, with solid C favoured; the co-reactant by itself, from the clean face, goes on depositing its own metal", "150 °C": "the cycles deposit an excess of the co-reactant's metal, off the film's composition, with solid C favoured; the co-reactant by itself, from the clean face, goes on depositing its own metal", "175 to 225 °C": "the cycles deposit an excess of the co-reactant's metal, with solid C favoured; the co-reactant by itself, from the clean face, goes on depositing its own metal", "250 to 500 °C": "the cycles deposit an excess of the co-reactant's metal, off the film's composition, with solid C favoured; the co-reactant by itself, from the clean face, goes on depositing its own metal", "525 to 550 °C": "the cycles deposit an excess of the co-reactant's metal, off the film's composition, with solid C favoured; a dose converts or removes nearly all of the main solid within reach, so the amounts may depend on that assumed depth; the co-reactant by itself, from the clean face, goes on depositing its own metal", "575 to 650 °C": "unlimited growth, off the film's composition, with solid C favoured; a dose converts or removes nearly all of the main solid within reach, so the amounts may depend on that assumed depth; the co-reactant by itself, from the clean face, goes on depositing its own metal; the precursor by itself deposits more if its residues can form Ni3C (which is unstable to its elements at 300 °C, and so stands for an impure film)"}, "°C": [100, 150, 200, 250, 300, 350, 400], "Ni in a cycle": [3.5, 2.9, 0, 3.3, 3.6, 3.5, 3.5], "Al in a cycle": [120, 41, 21, 35000, 900000, 1800000, 2000000], "Ni from the precursor alone, with no sink for its carbon": [0, 0, 0, 0, 0, 0.0071, 0], "Ni from the precursor alone, if its residues can form solids, and its carbon graphite, with no barrier": [0, 0, 0, 0, 0, 0.019, 1.1], "atoms from AlH(CH3)2 alone, in one dose after a long exposure of the clean face": [820, 5300, 32000, 250000, 980000, 1800000, 2100000], "still_changing_in_the_last_cycle": "100 to 125 and 175 to 200 °C", "C left in broken ligands by its first dose": [6.4, 7.3, 15, 15, 15, 15, 15]}, "r²SCAN+rVV10": {"outcomes": {"50 °C": "no growth of Ni2Al3", "75 °C": "growth, off the film's composition; the co-reactant by itself, from the clean face, goes on depositing its own metal", "100 to 125 °C": "growth, off the film's composition, with solid Al4C3 favoured; the co-reactant by itself, from the clean face, goes on depositing its own metal", "150 to 500 °C": "the cycles deposit an excess of the co-reactant's metal, off the film's composition, with solid C favoured; the co-reactant by itself, from the clean face, goes on depositing its own metal", "525 to 600 °C": "the cycles deposit an excess of the co-reactant's metal, off the film's composition, with solid C favoured; a dose converts or removes nearly all of the main solid within reach, so the amounts may depend on that assumed depth; the co-reactant by itself, from the clean face, goes on depositing its own metal", "625 °C": "the cycles deposit an excess of the co-reactant's metal, off the film's composition, with solid C favoured; a dose converts or removes nearly all of the main solid within reach, so the amounts may depend on that assumed depth; the co-reactant by itself, from the clean face, goes on depositing its own metal; the precursor by itself deposits more if its residues can form Ni3C (which is unstable to its elements at 300 °C, and so stands for an impure film)", "650 °C": "unlimited growth, off the film's composition, with solid C favoured; a dose converts or removes nearly all of the main solid within reach, so the amounts may depend on that assumed depth; the co-reactant by itself, from the clean face, goes on depositing its own metal; the precursor by itself deposits more if its residues can form Ni3C (which is unstable to its elements at 300 °C, and so stands for an impure film)"}, "°C": [100, 150, 200, 250, 300, 350, 400], "Ni in a cycle": [1.4, 1.9, 1.6, 1.1, 3.4, 3.9, 3.4], "Al in a cycle": [7.5, 170, 470, 1900, 100000, 660000, 1800000], "Ni from the precursor alone, with no sink for its carbon": [0, 0.012, 0, 0, 0, 0, 0], "Ni from the precursor alone, if its residues can form solids, and its carbon graphite, with no barrier": [0, 0.012, 0, 0, 0, 0, 0.042], "atoms from AlH(CH3)2 alone, in one dose after a long exposure of the clean face": [11, 370, 2800, 25000, 170000, 740000, 1900000], "still_changing_in_the_last_cycle": "100, 150 to 175 and 250 °C", "C left in broken ligands by its first dose": [2.9, 6.5, 12, 15, 15, 14, 14], "at_50_°C_where_the_cycles_give_no_growth": {"left_on_each_nm2": {"AlH2(CH3)*": 7.5, "Ni(CH2CHCH2)*": 4.0, "Al*": 3.0, "H*": 2.5}, "most_limiting_step": "Ni(CH2CHCH2)* → Ni* + CH2CHCH2*, in the dose and purge of AlH(CH3)2. Its barrier on the bare face is 1.11 eV. Made ten times faster both ways, it raises the growth a few cycles later from 0.0038 to 0.04, the most of 14 tried that pile up no residue. Over the last 20 of 200 more cycles the mean growth is 0.04 with that haste, and 0.0038 without. It makes a bare adatom, which real growth may not need."}}, "optB88-vdW": {"outcomes": {"50 °C": "growth; the co-reactant by itself, from the clean face, goes on depositing its own metal", "75 °C": "growth, with solid Al4C3 favoured; the co-reactant by itself, from the clean face, goes on depositing its own metal", "100 to 125 °C": "growth, with solid C favoured; the co-reactant by itself, from the clean face, goes on depositing its own metal", "150 °C": "growth, off the film's composition, with solid C favoured; the co-reactant by itself, from the clean face, goes on depositing its own metal", "175 to 225 °C": "no growth of Ni2Al3, with solid C favoured; the co-reactant by itself, from the clean face, goes on depositing its own metal", "250 °C": "the cycles deposit an excess of the co-reactant's metal, with solid C favoured; the co-reactant by itself, from the clean face, goes on depositing its own metal", "275 to 525 °C": "the cycles deposit an excess of the co-reactant's metal, off the film's composition, with solid C favoured; the co-reactant by itself, from the clean face, goes on depositing its own metal", "550 °C": "the cycles deposit an excess of the co-reactant's metal, off the film's composition, with solid C favoured; a dose converts or removes nearly all of the main solid within reach, so the amounts may depend on that assumed depth; the co-reactant by itself, from the clean face, goes on depositing its own metal", "575 °C": "the cycles deposit an excess of the co-reactant's metal, off the film's composition, with solid C favoured; a dose converts or removes nearly all of the main solid within reach, so the amounts may depend on that assumed depth; the co-reactant by itself, from the clean face, goes on depositing its own metal; the precursor by itself deposits more if its residues can form Ni3C (which is unstable to its elements at 300 °C, and so stands for an impure film)", "600 to 650 °C": "unlimited growth, off the film's composition, with solid C favoured; a dose converts or removes nearly all of the main solid within reach, so the amounts may depend on that assumed depth; the co-reactant by itself, from the clean face, goes on depositing its own metal; the precursor by itself deposits more if its residues can form Ni3C (which is unstable to its elements at 300 °C, and so stands for an impure film)"}, "°C": [100, 150, 200, 250, 300, 350, 400], "Ni in a cycle": [3.6, 3.5, 0, 0, 3.2, 3.7, 3.9], "Al in a cycle": [5.4, 8.2, 0.35, 13, 30000, 44000, 110000], "Ni from the precursor alone, with no sink for its carbon": [0.024, 0, 0, 0, 0, 0, 0.015], "Ni from the precursor alone, if its residues can form solids, and its carbon graphite, with no barrier": [0.024, 0, 0, 0, 0, 0.015, 1.1], "atoms from AlH(CH3)2 alone, in one dose after a long exposure of the clean face": [130, 1300, 2300, 1700, 22000, 58000, 120000], "still_changing_in_the_last_cycle": "175 to 225 and 275 °C", "C left in broken ligands by its first dose": [6.4, 7.6, 15, 15, 15, 15, 15]}, "RPBE": {"outcomes": {"50 to 75 °C": "the cycles deposit an excess of the co-reactant's metal, off the film's composition; the co-reactant by itself, from the clean face, goes on depositing its own metal", "100 to 125 °C": "growth, off the film's composition, with solid C favoured; the co-reactant by itself, from the clean face, goes on depositing its own metal", "150 °C": "the cycles deposit an excess of the co-reactant's metal, off the film's composition; the co-reactant by itself, from the clean face, goes on depositing its own metal", "175 °C": "the cycles deposit an excess of the co-reactant's metal, with solid C favoured; the co-reactant by itself, from the clean face, goes on depositing its own metal", "200 °C": "the cycles deposit an excess of the co-reactant's metal, off the film's composition, with solid C favoured; the co-reactant by itself, from the clean face, goes on depositing its own metal", "225 °C": "the cycles deposit an excess of the co-reactant's metal, with solid Al4C3 favoured; the co-reactant by itself, from the clean face, goes on depositing its own metal", "250 to 400 °C": "the cycles deposit an excess of the co-reactant's metal, with solid C favoured; the co-reactant by itself, from the clean face, goes on depositing its own metal", "425 to 500 °C": "the cycles deposit an excess of the co-reactant's metal, off the film's composition, with solid C favoured; the co-reactant by itself, from the clean face, goes on depositing its own metal", "525 °C": "unlimited growth, off the film's composition, with solid C favoured; the co-reactant by itself, from the clean face, goes on depositing its own metal", "550 to 575 °C": "unlimited growth, off the film's composition, with solid C favoured; a dose converts or removes nearly all of the main solid within reach, so the amounts may depend on that assumed depth; the co-reactant by itself, from the clean face, goes on depositing its own metal", "600 to 625 °C": "unlimited growth, off the film's composition, with solid C favoured; a dose converts or removes nearly all of the main solid within reach, so the amounts may depend on that assumed depth; the co-reactant by itself, from the clean face, goes on depositing its own metal; the precursor by itself deposits more if its residues can form Ni3C (which is unstable to its elements at 300 °C, and so stands for an impure film)", "650 °C": "unlimited growth, off the film's composition, with solid C favoured; the co-reactant by itself, from the clean face, goes on depositing its own metal"}, "°C": [100, 150, 200, 250, 300, 350, 400], "Ni in a cycle": [0.82, 3.5, 0.2, 0, 0, 0, 0.023], "Al in a cycle": [3.0, 11000, 220, 13000, 3500, 5000, 8500], "Ni from the precursor alone, with no sink for its carbon": [0, 0.026, 0, 0, 0, 0, 0], "Ni from the precursor alone, if its residues can form solids, and its carbon graphite, with no barrier": [0, 0.026, 0, 0, 0, 0, 0.25], "atoms from AlH(CH3)2 alone, in one dose after a long exposure of the clean face": [1300, 11000, 2800, 5100, 3200, 4800, 8400], "still_changing_in_the_last_cycle": "75 and 175 to 300 °C", "C left in broken ligands by its first dose": [3.7, 6.7, 7.8, 9.9, 10, 9.5, 5.8]}, "rev-vdW-DF2, if every adsorbate crowds every other": {"50 °C": "no growth of Ni2Al3", "75 °C": "self-limited growth, off the film's composition, with solid C favoured", "100 to 125 °C": "growth, with solid C favoured; the co-reactant by itself, from the clean face, goes on depositing its own metal", "150 °C": "growth, off the film's composition, with solid C favoured; the co-reactant by itself, from the clean face, goes on depositing its own metal", "175 to 275 °C": "no growth of Ni2Al3, with solid C favoured; the co-reactant by itself, from the clean face, goes on depositing its own metal", "300 to 350 °C": "growth, off the film's composition, with solid C favoured; the co-reactant by itself, from the clean face, goes on depositing its own metal", "375 °C": "the cycles deposit an excess of the co-reactant's metal, off the film's composition, with solid C favoured; the co-reactant by itself, from the clean face, goes on depositing its own metal", "400 to 425 °C": "the cycles deposit an excess of the co-reactant's metal, off the film's composition, with solid C favoured; a dose converts or removes nearly all of the main solid within reach, so the amounts may depend on that assumed depth; the co-reactant by itself, from the clean face, goes on depositing its own metal", "450 to 575 °C": "unlimited growth, off the film's composition, with solid C favoured; a dose converts or removes nearly all of the main solid within reach, so the amounts may depend on that assumed depth; the co-reactant by itself, from the clean face, goes on depositing its own metal", "600 to 625 °C": "unlimited growth, off the film's composition, with solid C favoured; the co-reactant by itself, from the clean face, goes on depositing its own metal", "650 °C": "unlimited growth, off the film's composition, with solid C favoured; the co-reactant by itself, from the clean face, goes on depositing its own metal; the precursor by itself deposits more if its residues can form Ni3C (which is unstable to its elements at 300 °C, and so stands for an impure film)"}}, "one_simulated_cycle": {"about": "Cycle 100 of rev-vdW-DF2's simulation at 50 °C, on each nm². Only the largest amounts are given.", "doses": [{"dose": "Ni(CH2CHCH2)2", "gases_given_off_less_taken_up": {"Al(CH2CHCH2)(CH3)2(g)": 4.5, "Ni(CH2CHCH2)2(g)": -4.4, "H2(g)": 4.2, "Al(CH3)3(g)": 0.18, "AlH2(CH2CHCH2)(g)": 0.061, "CH3CHCH2(g)": 0.018}, "left_after_its_purge": {"Al*": 4.4, "AlH(CH2CHCH2)*": 3.1, "H*": 2.4, "Ni(CH2CHCH2)(CH2CHCH)*": 1.6, "CH2CHCH2*": 1.0}, "change_in_solids": {"NiAl3(s)": 2.7, "Al(s)": -2.2, "Ni2Al3(s)": 0.78, "Ni3Al4(s)": 0.024}}, {"dose": "AlH(CH3)2", "gases_given_off_less_taken_up": {"AlH(CH3)2(g)": -46, "Al(CH3)3(g)": 32, "H2(g)": 24, "[AlH(CH3)2]2(g)": -5.4, "Al(CH2CHCH2)(CH3)2(g)": 4.2}, "left_after_its_purge": {"Al*": 12, "AlH2(CH3)*": 4.8, "H*": 3.1, "Al(CH3)*": 2.3, "Ni(CH2CHCH2)(CH2CHCH)*": 1.6, "CH3*": 1.3}, "change_in_solids": {"Al(s)": 5.2, "NiAl3(s)": 1.7, "Ni2Al3(s)": -0.77, "Ni3Al4(s)": -0.023}}]}, "simulated_window_up_to_400_°C": {"rev-vdW-DF2": "none", "r²SCAN+rVV10": "none", "optB88-vdW": "none", "RPBE": "none", "agreement": "No functional has one.", "rev-vdW-DF2, if every adsorbate crowds every other": "none"}}